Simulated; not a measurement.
{"formula": "BaLa2O4", "space_group": "C2/c", "property": "Bader charges", "method": {"name": "r²SCAN, with Bader's analysis of the density", "program": "our DFT code", "known_error": "In our tests on over 100 crystals, our DFT code's and VASP's mean charges of an element differed by 0.01 e in the median, and by about 0.3 e at most, in perchlorates, where our DFT code's match a calculation with all the electrons."}, "notes": ["A Bader charge is not an oxidation state: in a salt it's usually smaller, and in an alloy it also counts how the atoms share the space.", "Our own script averages the atoms' charges, and gives any maximum of the density on a bond between two like atoms of a non-metal or metalloid to those atoms.", "The remaining notes are on the crystal's structure and ground state.", "The gap in r²SCAN is typically 20 to 30% too narrow, by our tests."], "caution": "The crystal's structure or ground state is in some doubt; see the notes after the results.", "structure": {"cell": {"a": 11.019, "b": 6.497, "c": 23.344, "beta": 90.65}, "sites": [["Ba", "4e", 0, 0.3796, 0.25], ["Ba", "8f", 0.1639, 0.1056, 0.6481], ["La", "8f", 0.0051, 0.3893, 0.4262], ["La", "8f", 0.1642, 0.1065, 0.9494], ["La", "8f", 0.17, 0.1173, 0.805], ["O", "4a", 0, 0, 0], ["O", "4e", 0, 0.9821, 0.25], ["O", "8f", 0.0408, 0.3027, 0.877], ["O", "8f", 0.1417, 0.1691, 0.3786], ["O", "8f", 0.1442, 0.435, 0.997], ["O", "8f", 0.1696, 0.2888, 0.1252], ["O", "8f", 0.2024, 0.4256, 0.7549]], "relaxed_in": "r²SCAN", "starting_structure": "a calculated one from the Alexandria database"}, "values": {"mean_charges_e": {"Ba": 1.54, "La": 2.06, "O": -1.42}, "mean_basin_volumes_Å3": {"Ba": 27.5, "La": 19.7, "O": 18.1}}, "ground_state": {"method": "r²SCAN", "program": "our DFT code", "energy_above_hull_meV_per_atom": 68, "magnetic_order": "none"}, "notes_on_the_results": {"notes": ["The remaining notes are on the crystal's structure and ground state.", "The crystal lies 68 meV per atom above another structure of this formula, one from the Materials Project in space group Pnma."]}, "run_times": {"this_property": ["Our DFT code, r²SCAN single point with Bader charges (42 atoms, 48 k-points): 57 s on 16 vCPUs (Intel Xeon)."]}}